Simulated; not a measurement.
{"formula": "Sc3Ge5", "space_group": "Fdd2", "property": "optical response and colour of a metal", "method": {"name": "r²SCAN", "program": "dft", "known_error": "In our tests on 21 metals, its reflectance near 633 nm missed the measured one by 4 percentage points in the median, but by 19 to 28 in copper, TiN and AuAl₂, and in an earlier test by 38 in VN."}, "notes": ["The spectrum is that of independent particles, without local fields or spin–orbit coupling. The free electrons' damping isn't calculated, but taken as 0.1 eV. The transitions between bands are smeared by 0.1 eV, and their lifetimes, which would smooth peaks and dips, are left out.", "A reflectance is a flat surface's at normal incidence, and the colour is that of its mirror reflection in daylight. They and ε are means over polarisations. The film is free-standing and has that mean ε, and the sunlight is AM1.5G. The sphere is far smaller than the wavelength, and a value for a range is a mean over photon energy.", "The lowest plasmon is taken as the first energy at which ε₁ rises through zero with an ε₂ under 2, or under 5 if that zero is sharp. The strongest peak of energy loss can lie far higher. Over 8 eV ε₁ often grazes zero, so the plasmon can be many eV wide, and another zero could have counted. Its energy hasn't been tested against measurement."], "values": {"unscreened_plasma_energy_of_free_electrons_eV": 2.86, "least_unscreened_plasma_energy_over_polarisations_eV": 2.15, "polarisation_of_plasmon_and_onset": "along b", "lowest_plasmon_eV": 16.61, "interband_onset_eV": null, "reflectance_percent": {"450 nm": 54, "550 nm": 55, "633 nm": 55, "650 nm": 55}, "permittivity_at_633_nm": {"ε1": 2.8, "ε2": 25}, "interband_ε2": {"0.5 eV": 55, "0.75 eV": 52, "1 eV": 39, "1.25 eV": 36, "1.5 eV": 30, "2 eV": 24, "3 eV": 18, "5 eV": 11}, "colour_CIELAB": {"L*": 79, "a*": 0, "b*": 1, "C*": 1}, "sunlight_absorbed_by_an_opaque_piece_percent": 42, "daylight_through_a_10_nm_film_percent": 19, "width_of_hyperbolic_range_eV": 0.0, "absorption_of_a_small_sphere_in_water_um2_per_um3": {"400 to 700 nm": 12, "700 to 1350 nm": 4.3}, "mean_interband_ε2_from_800_to_2500_nm": 42}, "structure": {"cell": {"a": 5.472, "b": 16.42, "c": 13.307}, "sites": [["Sc", "8a", 0, 0, 0], ["Sc", "16b", 0.0088, 0.1689, 0.5071], ["Ge", "8a", 0, 0, 0.4584], ["Ge", "16b", 0.0092, 0.3362, 0.5872], ["Ge", "16b", 0.0614, 0.1856, 0.9017]], "relaxed_in": "r²SCAN", "starting_structure": "a guess, made by putting other elements into another crystal's structure, and relaxing or resizing it with learned potentials"}, "ground_state": {"method": "r²SCAN", "program": "dft", "energy_above_hull_meV_per_atom": 61, "magnetic_order": "none"}, "notes_on_the_results": {"notes": ["The free electrons' plasma energy is 2.86 eV (2.8 along a, 3.5 along b and 2.2 along c). The plasmon is given for light polarised along b, where the crystal conducts best. That polarisation's ε₁ first rises through zero at 0.78 eV, but with an ε₂ of 34 that is too damped to count as a plasmon. The lowest zero that is sharp, or has little loss, is the plasmon at 16.61 eV.", "For light polarised along b, the ε₂ of the transitions between bands is already over 1 at 0.3 eV, the lowest energy that is looked at, so no onset is given. A clear window, in which it stays under 1 just above the plasmon, is looked for only where the plasmon lies under 5 eV.", "At 633 nm, depending on the polarisation, it reflects 54% along a, 53% along b and 59% along c, a contrast of 6 points.", "The absorption of a small sphere of it in water has no strong, clear peak between 0.5 and 5 eV, but rises to 49 μm² per μm³ by 5 eV. The sphere's plasmon needs ε₁ near −3.5 and a small ε₂.", "From 2.24 eV to 3.19 eV, ε₁ is negative for one polarisation and positive for another, and that is the widest of several such stretches. But to count as hyperbolic it has to be larger in size than ε₂ in both, and no such range is 0.05 eV wide. Within that stretch it comes nearest at 2.68 eV, where ε is 0.34 + 19i along a, 2.2 + 18i along b and −4.3 + 22i along c."]}, "run_times": {"this_property": ["r²SCAN single point with independent-particle optics (16 atoms, 192 k-points, 117 empty bands): 23 min on 16 vCPUs (AMD EPYC)."]}}